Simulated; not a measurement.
{"title": "A matched pair for the selective deposition of HfO₂: Hf(NMe₂)₄, with Si(nPr)(OMe)₃ as the inhibitor, on oxidised Ru and on HfO₂", "precursor": "Hf(NMe₂)₄ [tetrakis(dimethylamido)hafnium]", "inhibitor": "Si(nPr)(OMe)₃ [trimethoxy(propyl)silane]", "co-reactant": "H₂O [water]", "series": ["Selective deposition: Hf(NMe₂)₄ [tetrakis(dimethylamido)hafnium], after Si(nPr)(OMe)₃ [trimethoxy(propyl)silane], on two surfaces. The first is each member in turn, and the second is amorphous HfO₂ with 6.7 OH per nm²", "Selective deposition: Hf(NMe₂)₄ [tetrakis(dimethylamido)hafnium], after each inhibitor, on two surfaces. The first is a disordered RuO₂ layer on Ru(0001), with 3.8 OH per nm² (a model of ruthenium's native oxide), and the second is amorphous HfO₂ with 6.7 OH per nm²"], "method": "Plane-wave PAW DFT, on periodic slabs. Learned potentials quenched any glass and proposed the poses and paths, and r²SCAN+rVV10 refined the lowest, so it gives the structures, bond lengths and charges. The other functionals' energies are single points on those structures, with hybrids only where the slab has a gap. A lower pose or path may exist, and only a few sorts of first reaction were searched. On a layer those were up to three sorts at what is left of the surface, and one attack on the inhibitor.", "known_errors": "Such calculations failed our test of whether they predict a measured selectivity. A kinetic rule, which we fixed beforehand, turned their energies into a call of growth on one surface, on the other, or with no selectivity. It was right for 22 of 50 published cases (44%), where always saying “no selectivity” is right for 25. Of the 25 selective cases it got 6 and had 3 backwards, and it called 9 of the other 25 selective. Where all the functionals agreed it was right for 19 of 38. On 24 further cases it got 11, as does that same guess. This tests the slabs, the energies and that rule together, and says nothing of any one energy's accuracy. The simpler comparisons of rates that are given here weren't tested themselves, and neither they nor the methods' agreement should be read as a forecast of whether or where a film grows. Each surface is one small, ideal patch, which is taken to stay as it is. A rate is that of the most reactive site that was found, however scarce, so a face with few such sites can seem as reactive as one with many. Steps, grain boundaries, dirt, later reactions, the precursor's decomposition in the gas and the growth of nuclei are left out, so a ratio of first steps' rates isn't a film's selectivity. This method's transition states missed our check against measurements: r²SCAN+rVV10 put 18 of 19, mostly of small molecules on silicon and metals, lower against the gas than experiments do, and was off by 0.38 eV on average (76% of their mean size, or 3.7 decades in a rate at 250 °C), and rev-vdW-DF2 by 0.30 eV (59%). A second check judged r²SCAN+rVV10's mean errors by pass marks that we fixed beforehand. Its measurements are mostly of small molecules, and its desorptions mostly of weakly bound ones, near 200 K. The 55 free-energy barriers to desorption from metals were 22% off, mostly too high, which passes, but is no better than guessing one value for all (rev-vdW-DF2 was 30% off, mostly too low, and misses). Without Au and Ag r²SCAN+rVV10's error is 32%, which would miss. The 31 on bare oxides and graphite were 18% off, which passes (rev-vdW-DF2 was 29% off, and misses). The 20 prefactors of desorption were 1.5 decades off, mostly too high, which only just passes, but is no better than guessing one value for all. The 16 free-energy barriers to a first reaction on metals were 26% off, mostly too low, which misses (rev-vdW-DF2 was 26% off, mostly too low, and misses). The 14 free-energy barriers to a layer's decomposition on metals were 51% off, mostly too high, which misses, and is no better than guessing one value for all (rev-vdW-DF2 was 50% off, and misses). The worst was four times too high, in a perfect layer that left its fragments no free site, and 3 more layers gave no value. The 10 chances that a precursor reacts at a collision were 4.2 decades off, too high in 8, which misses, and is no better than guessing one value for all (rev-vdW-DF2 was 4.0 decades off, too high in 8, and misses). About half of those references are our estimates from the dose that saturates a face, whereas the calculation is for its best site. The 12 chances that H₂ or CH₄ reacts at a collision with a metal were 1.6 decades off, too high in 12, which passes (rev-vdW-DF2 was 1.0 decades off, too high in 10, and passes). The 43 full layers' densities were 27% off, which misses. On metals the outcome was right for 42 of 43 molecules that react on heating, and 18 of 27 that leave whole, which misses. Another 5 of its slowest cases hadn't ended. No rate was checked for a precursor of Mo, Ru or Hf, on a native oxide, or for any precursor on a layer.", "definitions": "Energies are electronic ones, in eV, with no zero-point term. A binding energy, a top and a reaction energy count from the surface and the molecule apart, and are negative where they lie lower. A reaction's top is its highest saddle, or what stands in for one, and its products may lie higher still. Its barrier is that top above the whole molecule's bound state, as it's given. No barrier was searched between that state and the gas or a path's start, so the desorption barrier is taken as the binding's size. A reaction's values are those of the site where its path was followed, and its product may lie lower at another. A table of the fastest reaction's rates takes each method's own fastest at each temperature. But on a layer each reaction's way in from the gas was followed too, and gives the top where it's the harder step. A layer's loss counts from the intact layer, with any co-reactant apart. It's that of one of the better-held molecules, so a weaker one may go sooner, and the last ones later. A method that has no value for it is given r²SCAN+rVV10's in the fates. Those and the uptakes are a freshly dosed layer's, before any co-reactant. A star marks what is bound to the surface, and ·H a molecule or ligand that has taken up a hydrogen.", "rates": {"about": "Rates are by transition-state theory, from each named method's energies on r²SCAN+rVV10's structures, with a value for each temperature. The spread is the range of the methods' logarithms. rev-vdW-DF2 and optB88-vdW are close kin, so their agreement shows little. Gases are ideal, with their translation, rigid rotation, symmetry number and spin. Calculated vibrations are r²SCAN+rVV10's harmonic ones, of the whole molecule and of the surface's light atoms that it engages. A small imaginary one counts as real, and any under 50 cm⁻¹ is raised to that. Estimated vibrations come from a rule of ours, which turns a gas's rigid motions into soft vibrations and is fitted to calculated ones, so their prefactors are only typical ones. On 919 calculated states, most of them outside that fit, it misses the free energy's thermal part by 12% on average (about 13-fold in a rate at 280 °C), and by far more with bulky ligands, so it's shifted to match a like calculated state where there is one. For a bulky precursor that is bonded or reacting on an insulator's layer, that shift instead comes from fits of ours to how tightly its structure is held, made on about 4,000 calculated states. With each face left out in turn, they miss those states' thermal part by 5% on average (about threefold in a rate at 250 °C). They're less sure in the most crowded states, and at a top that is no saddle. Every site is taken to cover 0.2 nm², to match the calculated one, to ignore its neighbours and to trap each molecule that strikes it while it's empty. Desorption follows from that by detailed balance. “At once” marks a constant over kT/h, about 10¹³ s⁻¹, where this theory fails and no spread is given. A reaction's rate is how fast an unreacted site is converted for good, if that were its only reaction. A product can fall back until its by-product leaves, or until a further step uses it up, which is assumed to take a second. Only the time that a site spends unreacted is counted, so a rate can exceed that step's. A layer's group that leaves as a molecule counts as lost only once it's in the gas. The rate includes the wait for a molecule, so it can't exceed the collisions, and methods that all reach that limit may still differ on the barrier. Tunnelling, other conformers and a weakly bound molecule's free gliding are left out, so the spread isn't the whole error. These are single steps on an ideal face, and not rates of growth.", "celsius": [150, 250, 350], "pressures_Pa": {"precursor": 10, "inhibitor": 100, "co-reactant": 100}}, "surfaces": {"oxidised Ru": {"is": "a disordered RuO₂ layer on Ru(0001), with 3.8 OH per nm² (a model of ruthenium's native oxide)", "note": "This is one patch of 1.6 nm², whose sites differ from each other and from other patches', and it has many forms of much the same energy. Its thickness and oxygen content were set, and not calculated. In r²SCAN+rVV10 some of its Ru have weak moments, which weren't checked against a measurement.", "work_function_eV": {"r²SCAN+rVV10": 5.54}}, "HfO₂": {"is": "amorphous HfO₂ with 6.7 OH per nm²", "note": "This is one patch of 1.2 nm² of one glass, whose sites differ from each other and from other patches'.", "slab's_band_edges_from_the_vacuum_eV": {"r²SCAN+rVV10": {"highest_filled": -5.69, "lowest_empty": -1.4}, "HSE06-D3(BJ)": {"highest_filled": -6.39, "lowest_empty": -1.07}}}}, "precursor_on_the_clean_surfaces": {"oxidised Ru": {"cell": "1.57 nm², 132 atoms before the gas, 1×1 k-points and 540 eV", "doubts": ["Some of these results are doubtful; see the notes after them."], "whole_molecule": {"held_by": "1 bond between its Hf and the face's O, 2 bonds between its N and the face's Ru and 1 hydrogen bond between its N and the face's H", "shortest_distances_Å": {"its Hf to the face's O": 2.12, "its N to the face's Ru": 2.06, "its N to the face's H": 2.29}, "its_most_stretched_bond": "Hf–N, by 11%", "bader_charge_of_the_bound_molecule_e": 0.63, "binding_energy_eV": {"r²SCAN+rVV10": -3.82, "rev-vdW-DF2": -3.02, "optB88-vdW": -3.39, "spread": "0.80 eV (21%)"}, "vibrations": "calculated", "desorption": {"log10_rate_constant_per_second": {"r²SCAN+rVV10": [-20.9, -12.5, -6.9], "rev-vdW-DF2": [-11.3, -4.8, -0.4], "optB88-vdW": [-15.7, -8.4, -3.4], "spread": [9.6, 7.7, 6.5]}}}, "fastest_reaction_by_r²SCAN+rVV10_at_250_C": {"equation": "O–H* + Hf(NMe₂)₄ → O–Hf(NMe₂)₃* + HNMe₂", "sort": "exchange of its NMe₂ with the face's O–H", "lengths_at_its_top_Å": {"O–H, parting": 2.15, "H–N, forming": 1.02, "Hf–O, forming": 2.83}, "vibrations": "calculated"}, "other_reactions": [{"equation": "Hf(NMe₂)₄ → C₈H₂₃HfN₄* + H*, by C–H scission (one of its paths)", "doubts": ["Some of these results are doubtful; see the notes after them."], "r²SCAN+rVV10": {"reaction_energy_eV": -3.46}, "notes_on_the_results": {"doubts": ["At 250 °C its product mostly falls back.", "Its reaction energy is that of a lower form of the product, to which no way was calculated."]}}, {"equation": "Hf(NMe₂)₄ → C₈H₂₃HfN₄* + H*, by C–H scission (one of its paths)", "r²SCAN+rVV10": {"reaction_energy_eV": -4.07}}], "notes_on_the_results": {"doubts": ["The face has rearranged under the bound molecule, in that 1 of its Ru–O bonds parted. The binding includes that, and no barrier to it was searched for.", "In r²SCAN+rVV10 the sizes of the face's moments grow by 3 μB in all under the bound molecule, and the binding includes that change.", "The single point of the bound molecule has a force of 0.17 eV/Å, where the run that made its structure had 0.02."]}}, "HfO₂": {"cell": "1.19 nm², 105 atoms before the gas, 1×1 k-points and 540 eV", "doubts": ["Some of these results are doubtful; see the notes after them."], "whole_molecule": {"held_by": "1 bond between its Hf and the face's O, 1 bond between its N and the face's Hf and 1 hydrogen bond between its N and the face's H", "shortest_distances_Å": {"its Hf to the face's O": 2.13, "its N to the face's Hf": 2.33, "its N to the face's H": 1.88}, "its_most_stretched_bond": "Hf–N, by 11%", "bader_charge_of_the_bound_molecule_e": 0.07, "binding_energy_eV": {"r²SCAN+rVV10": -2.19, "rev-vdW-DF2": -1.83, "optB88-vdW": -2.14, "HSE06-D3(BJ)": -2.18, "ωB97M-V": -2.24, "spread": "0.41 eV (19%)"}, "vibrations": "calculated", "desorption": {"log10_rate_constant_per_second": {"r²SCAN+rVV10": [-2.5, 2.2, 5.5], "rev-vdW-DF2": [1.7, 5.7, 8.3], "optB88-vdW": [-1.9, 2.7, 5.9], "HSE06-D3(BJ)": [-2.4, 2.3, 5.5], "ωB97M-V": [-3.2, 1.7, 5.0], "spread": [4.9, 4.0, 3.3]}}}, "fastest_reaction_by_r²SCAN+rVV10_at_250_C": {"equation": "O–H* + Hf(NMe₂)₄ → O–Hf(NMe₂)₃* + HNMe₂", "doubts": ["Some of these results are doubtful; see the notes after them."], "sort": "exchange of its NMe₂ with the face's O–H", "lengths_at_its_top_Å": {"O–H, parting": 1.1, "H–N, forming": 1.5, "Hf–O, forming": 2.56}, "vibrations": "calculated and estimated", "notes_on_the_results": {"doubts": ["Another proposed path, which might be lower, came to nothing in DFT."]}}, "other_reactions": [{"equation": "Hf(NMe₂)₄ → HfC₈H₂₄N₄(H)*, with what it took from the face in brackets", "no_result": "DFT followed it, but its top, its product or its rate was unsound, so its values are left out. As calculated it wasn't clearly faster than those that are given, though it might be."}, {"equation": "Hf(NMe₂)₄ → Hf(NMe₂)₃* + NMe₂*", "no_result": "DFT followed it, but its top, its product or its rate was unsound, so its values are left out. As calculated it wasn't clearly faster than those that are given, though it might be."}], "notes_on_the_results": {"doubts": ["The face has rearranged under the bound molecule, in that 1 of its Hf–O bonds parted. The binding includes that, and no barrier to it was searched for."]}}}, "inhibitor_on_the_clean_surfaces": {"oxidised Ru": {"cell": "1.57 nm², 132 atoms before the gas, 1×1 k-points and 540 eV", "doubts": ["Some of these results are doubtful; see the notes after them."], "whole_molecule": {"held_by": "2 bonds between its O and the face's Ru", "shortest_distances_Å": {"its O to the face's Ru": 2.16}, "bader_charge_of_the_bound_molecule_e": 0.25, "binding_energy_eV": {"r²SCAN+rVV10": -1.84, "rev-vdW-DF2": -1.28, "optB88-vdW": -1.6, "spread": "0.56 eV (30%)"}, "vibrations": "calculated", "desorption": {"log10_prefactor_per_second_at_250_C": 20.7, "log10_rate_constant_per_second": {"r²SCAN+rVV10": [0.3, 4.2, 6.8], "rev-vdW-DF2": [7.0, 9.6, 11.4], "optB88-vdW": [3.2, 6.5, 8.8], "spread": [6.7, 5.4, 4.6]}}}, "fastest_reaction_by_r²SCAN+rVV10_at_250_C": {"equation": "Si(nPr)(OMe)₃ → Si(nPr)(OMe)₂* + OMe*", "doubts": ["Some of these results are doubtful; see the notes after them."], "sort": "scission of its Si–OMe bond", "lengths_at_its_top_Å": {"Si–O, parting": 2.05}, "bader_charge_of_the_gas's_atoms_at_its_end_e": 0.36, "vibrations": "calculated", "log10_prefactor_per_second_at_250_C": 11.2, "notes_on_the_results": {"doubts": ["Its reaction energy is that of a lower form of the product, to which no way was calculated."]}}, "other_reactions": [{"equation": "O–H* + Si(nPr)(OMe)₃ → O–Si(nPr)(OMe)₂* + MeOH", "r²SCAN+rVV10": {"reaction_energy_with_the_by_product_in_the_gas_eV": -0.37, "the_same_with_the_product_settled_to_a_lower_form_which_the_rates_do_not_use_eV": -0.52}}, {"equation": "Si(nPr)(OMe)₃ → C₆H₁₅O₃Si* + H*, by C–H scission", "notes_on_the_results": {"doubts": ["At 250 °C its product mostly falls back."]}}], "notes_on_the_results": {"doubts": ["The face has rearranged under the bound molecule, in that 1 of its Ru–O bonds parted. The binding includes that, and no barrier to it was searched for.", "In r²SCAN+rVV10 the sizes of the face's moments grow by 2 μB in all under the bound molecule, and the binding includes that change."]}}, "HfO₂": {"cell": "1.19 nm², 105 atoms before the gas, 1×1 k-points and 540 eV", "whole_molecule": {"held_by": "1 bond between its O and the face's Hf and 1 hydrogen bond between its O and the face's H", "shortest_distances_Å": {"its O to the face's Hf": 2.37, "its O to the face's H": 1.99}, "bader_charge_of_the_bound_molecule_e": 0.01, "binding_energy_eV": {"r²SCAN+rVV10": -1.54, "rev-vdW-DF2": -1.2, "optB88-vdW": -1.58, "HSE06-D3(BJ)": -1.63, "ωB97M-V": -1.67, "spread": "0.47 eV (31%)"}, "vibrations": "calculated", "desorption": {"log10_prefactor_per_second_at_250_C": 20.7, "log10_rate_constant_per_second": {"r²SCAN+rVV10": [3.7, 7.0, 9.2], "rev-vdW-DF2": [7.8, 10.3, 12.0], "optB88-vdW": [3.3, 6.7, 8.9], "HSE06-D3(BJ)": [2.7, 6.2, 8.5], "ωB97M-V": [2.2, 5.7, 8.1], "spread": [5.6, 4.6, 3.9]}}}, "fastest_reaction_by_r²SCAN+rVV10_at_250_C": {"equation": "O–H* + Si(nPr)(OMe)₃ → O–Si(nPr)(OMe)₂* + MeOH", "sort": "exchange of its OMe with the face's O–H", "lengths_at_its_top_Å": {"O–H, parting": 1.24, "Si–O, parting": 1.88, "H–O, forming": 1.19, "Si–O, forming": 1.64}, "reaction_energy_with_the_by_product_in_the_gas_eV": {"r²SCAN+rVV10": -0.8, "rev-vdW-DF2": -0.69, "optB88-vdW": -0.84, "HSE06-D3(BJ)": -0.94, "ωB97M-V": -0.83, "spread": "0.25 eV (31%)"}, "the_same_with_the_product_settled_to_a_lower_form_which_the_rates_do_not_use_eV": {"r²SCAN+rVV10": -1.09, "rev-vdW-DF2": -0.87, "optB88-vdW": -1.13, "HSE06-D3(BJ)": -1.22, "ωB97M-V": -1.2, "spread": "0.35 eV (32%)"}, "desorption_barrier_of_the_by_product_eV": {"r²SCAN+rVV10": 1.14, "rev-vdW-DF2": 1.02, "optB88-vdW": 1.12, "HSE06-D3(BJ)": 1.05, "ωB97M-V": 1.12, "spread": "0.12 eV (11%)"}, "vibrations": "calculated", "log10_prefactor_per_second_at_250_C": 10.9}, "other_reactions": [{"equation": "Si(nPr)(OMe)₃ → Si(nPr)(OMe)₂* + OMe*, with further changes of bonds", "notes_on_the_results": {"doubts": ["At 250 °C its product mostly falls back.", "Bonds other than its own changed too, and the energies include that.", "A path with a saddle 0.19 eV lower was passed over, for its poorer product or its other stages."]}}]}}, "inhibitor_layers": {"oxidised Ru": {"form": "a layer of SiC₅H₁₃O₂ and CH₃O from Si(nPr)(OMe)₃, held by Si–O bonds (Si(nPr)(OMe)₃ → SiC₅H₁₃O₂* + CH₃O*)", "doubts": ["Some of these results are doubtful; see the notes after them."], "molecules_in_the_cell": 2, "molecules_per_nm2": 1.3, "height_Å": 4.2, "bonds_to_the_face_of_its_largest_fragment": {"Si–O": {"for_each_molecule": 1.0, "mean_Å": 1.65}, "O–Ru": {"for_each_molecule": 0.5, "mean_Å": 2.15}}, "hydrogen_bonds": {"the face's O–H to its O": {"for_each_molecule": 1.5, "mean_Å": 1.99}}, "share_of_the_face_hidden_from_above": 0.7, "widest_opening_from_above_Å": 4.6, "widest_opening_with_one_missing_Å": 7.3, "face's_protons_left_in_the_cell": {"O–H": 6}, "energy_of_adding_the_first_eV": {"r²SCAN+rVV10": -2.2, "rev-vdW-DF2": -1.58, "optB88-vdW": -1.93, "spread": "0.62 eV (28%)"}, "notes_on_the_results": {"doubts": ["The program warned of the cell with 2 molecules (lower energy magnetic state)."]}}, "HfO₂": {"form": "a layer of SiC₅H₁₃O₂ from Si(nPr)(OMe)₃, held by Si–O bonds, in place of some of the face's H (Si(nPr)(OMe)₃ + H* → SiC₅H₁₃O₂* + CH₄O)", "molecules_in_the_cell": 3, "molecules_per_nm2": 2.5, "height_Å": 4.5, "bonds_to_the_face": {"Si–O": {"for_each_molecule": 1.0, "mean_Å": 1.61}, "O–Hf": {"for_each_molecule": 0.7, "mean_Å": 2.52}}, "hydrogen_bonds": {"the face's O–H to its O": {"for_each_molecule": 0.7, "mean_Å": 1.82}}, "share_of_the_face_hidden_from_above": 0.96, "widest_opening_from_above_Å": 1.4, "widest_opening_with_one_missing_Å": 4.1, "face's_protons_left_in_the_cell": {"O–H": 5}, "energy_of_adding_the_first_eV": {"r²SCAN+rVV10": -1.0, "rev-vdW-DF2": -0.85, "optB88-vdW": -1.1, "HSE06-D3(BJ)": -1.19, "ωB97M-V": -1.07, "spread": "0.34 eV (34%)"}, "loss_by_heat": {"equation": "C₅H₁₃O₃Si* + H* → C₅H₁₄O₃Si", "doubts": ["Some of these results are doubtful; see the notes after them."], "note": "In r²SCAN+rVV10 its top is crossed far faster than this, and the rate is set by the escape of what leaves.", "reaction_energy_with_the_by_product_adsorbed_eV": {"r²SCAN+rVV10": 1.12, "rev-vdW-DF2": 0.99, "optB88-vdW": 1.06, "HSE06-D3(BJ)": 1.07, "ωB97M-V": 1.21, "spread": "0.22 eV (20%)"}, "reaction_energy_with_the_by_product_in_the_gas_eV": {"r²SCAN+rVV10": 2.25, "rev-vdW-DF2": 1.91, "optB88-vdW": 2.3, "HSE06-D3(BJ)": 2.2, "ωB97M-V": 2.36, "spread": "0.45 eV (20%)"}, "vibrations": "calculated", "log10_rate_per_molecule_per_second": {"r²SCAN+rVV10": [-3.9, 1.1, 4.4], "rev-vdW-DF2": [0.2, 4.3, 6.5], "optB88-vdW": [-4.5, 0.5, 3.9], "HSE06-D3(BJ)": [-3.2, 1.6, 4.8], "ωB97M-V": [-5.2, 0.0, 3.4], "spread": [5.4, 4.3, 3.1]}, "notes_on_the_results": {"doubts": ["A stretch of its way has no located saddle, and a higher one may lie there.", "The layer is crowded, in that its weakest molecule gains 0.5 eV less than a lone one in r²SCAN+rVV10. Any one molecule's loss can relieve that, so a fast loss may only thin the layer."]}}, "loss_by_H₂O": {"equation": "C₅H₁₃O₃Si* + H₂O → C₅H₁₄O₃Si + OH*", "doubts": ["Some of these results are doubtful; see the notes after them."], "reaction_energy_with_the_by_product_in_the_gas_eV": {"r²SCAN+rVV10": 0.92, "rev-vdW-DF2": 0.76, "optB88-vdW": 1.06, "HSE06-D3(BJ)": 0.99, "ωB97M-V": 1.02, "spread": "0.30 eV (33%)"}, "vibrations": "calculated", "log10_rate_per_molecule_per_second": {"r²SCAN+rVV10": [-0.5, -0.1, 0.2], "rev-vdW-DF2": [-1.5, -0.9, -0.6], "optB88-vdW": [-1.6, -0.5, -0.2], "HSE06-D3(BJ)": [-1.9, -1.3, -0.9], "ωB97M-V": [-1.8, -1.2, -0.7], "spread": [1.4, 1.2, 1.1]}, "notes_on_the_results": {"doubts": ["The layer is crowded, in that its weakest molecule gains 0.5 eV less than a lone one in r²SCAN+rVV10. Any one molecule's loss can relieve that, so a fast loss may only thin the layer."]}}}}, "precursor_on_a_full_layer": {"oxidised Ru": "It wasn't calculated, since this layer isn't shown to stay at any of these temperatures, by any of the methods.", "HfO₂": {"note": "These take the layer as given, though r²SCAN+rVV10 doesn't show it to stay at 250 or 350 °C.", "cell": "1.19 nm², with 165 atoms in the slab and its layer, 1×1 k-points and a cutoff of 540 eV", "not_searched": ["The clean face's reaction Hf(NMe₂)₄ → Hf(NMe₂)₃* + NMe₂* wasn't searched here."], "whole_molecule": {"held_by": "no bond or hydrogen bond, going by distances", "shortest_distances_Å": {"its Hf to an inhibitor's H": 3.48}, "height_of_its_Hf_above_the_undisturbed_layer's_highest_heavy_atom_Å": 2.2, "bader_charge_of_the_bound_molecule_e": 0.01, "binding_energy_eV": {"r²SCAN+rVV10": -0.69, "rev-vdW-DF2": -0.58, "optB88-vdW": -0.91, "HSE06-D3(BJ)": -0.7, "ωB97M-V": -0.78, "spread": "0.33 eV (48%)"}, "vibrations": "estimated", "desorption": {"log10_rate_constant_per_second": {"r²SCAN+rVV10": [12.2, "at once", "at once"], "rev-vdW-DF2": ["at once", "at once", "at once"], "optB88-vdW": [9.5, 11.4, 12.6], "HSE06-D3(BJ)": [12.1, "at once", "at once"], "ωB97M-V": [11.1, 12.6, "at once"]}}}, "fastest_reaction_by_r²SCAN+rVV10_at_250_C": {"equation": "Hf(NMe₂)₄ → HfC₈H₂₄N₄(H)*, with what it took from the face in brackets", "doubts": ["Some of these results are doubtful; see the notes after them."], "sort": "a reaction in which the face's O–H bond parts", "lengths_at_its_top_Å": {"O–H, parting": 1.23, "N–H, forming": 1.33}, "reaction_energy_eV": {"r²SCAN+rVV10": -0.09, "rev-vdW-DF2": 0.19, "optB88-vdW": -0.28, "HSE06-D3(BJ)": 0.15, "ωB97M-V": -0.33, "spread": "0.52 eV"}, "vibrations": "estimated", "log10_prefactor_per_second_at_250_C": 8.8, "notes_on_the_results": {"doubts": ["By r²SCAN+rVV10 at 250 °C its product mostly falls back, so its rate rests on the assumed further step, and would be higher if that is quicker.", "Its saddle wasn't followed down to the reactants and the products.", "Other bonds changed too, or an inhibitor was pushed up, and the energies include that."]}}, "other_reactions": [{"equation": "O–H* + Hf(NMe₂)₄ → O–Hf(NMe₂)₃* + HNMe₂", "doubts": ["Some of these results are doubtful; see the notes after them."], "r²SCAN+rVV10": {"reaction_energy_with_the_by_product_in_the_gas_eV": 0.44}, "notes_on_the_results": {"doubts": ["Its saddle wasn't followed down to the reactants and the products.", "Other bonds changed too, or an inhibitor was pushed up, and the energies include that."]}}]}}, "precursor_on_a_layer_with_one_molecule_missing": {"oxidised Ru": "It wasn't calculated, since this layer isn't shown to stay at any of these temperatures, by any of the methods."}, "comparison": {"about": "These are calculated steps on ideal slabs, and no forecast of whether or where a film grows, even where the methods agree. A rule that we built on such steps called 22 of 50 published cases of selective deposition rightly (44%), where always saying “no selectivity” gets 25. What follows comes from the same states as the rates above. The precursor's uptake is how often an empty site gains it for at least a second. Where the bound molecule stays that long, every collision is assumed to count, less any that a calculated saddle before that state turns back. Otherwise it's the collisions times the chance of its likeliest reaction that leaves its central atom there. It has a range where a product can fall back or carry that atom off, or where the whole molecule, if it ignored its neighbours, would fill most sites but leaves within a second, as the further step that uses that state up takes a second or no time. Where r²SCAN+rVV10 has a by-product leave within that second, its calculated exit is the further step, and gives no range. By our own criterion the inhibitor stays where a lone molecule takes the layer's form within 100 s at 100 Pa, and then can't return to the gas within a second. A form that loses an H to a metal, or an acidic one to a bare metallic nitride's N or a metal's adsorbed O (whose hop to the metal is assumed), stays instead unless it's over 0.2 eV uphill in free energy, with that H adsorbed or gone as H₂ at 0.1 Pa, and always where we lack the H's energy. The layer is then taken to be complete, unless heat removes one of its molecules, or takes one over the top of a scission on a metal (other than a β hydrogen's), within a second, which may only thin it, and the precursor then has no rate. Nor has it where a form that wouldn't last crosses such a top, or loses one of two fragments other than H, sooner than it returns to the gas. Otherwise, where no form stays the surface is taken to be clean, though a few molecules may still break there, and where only another form does, whose layer wasn't calculated, the precursor has no rate. A layer is full by our own cut-off on what a further molecule gains, and a missing molecule's site is as it was before the inhibitor came. Further bonds, cross-links and reactions of a molecule's leftover ligands are left out, and only a few sorts of loss were searched. A form that has given off a by-product is assumed not to return, though on a hydroxylated oxide it might, by taking a neighbouring OH's proton.", "the_inhibitor's_fate": {"oxidised Ru": {"r²SCAN+rVV10": ["doesn't stay by the paths that were found", "doesn't stay by the paths that were found", "has no known fate (its layer's energies and a lone molecule's disagree)"], "rev-vdW-DF2": ["doesn't stay by the paths that were found", "doesn't stay by the paths that were found", "doesn't stay by the paths that were found"], "optB88-vdW": ["doesn't stay by the paths that were found", "stays in another form", "stays in another form"]}, "HfO₂": {"r²SCAN+rVV10": ["stays", "thins or decomposes", "thins or decomposes"], "rev-vdW-DF2": ["thins or decomposes", "thins or decomposes", "thins or decomposes"], "optB88-vdW": ["stays", "thins or decomposes", "thins or decomposes"], "HSE06-D3(BJ)": ["stays", "thins or decomposes", "thins or decomposes"], "ωB97M-V": ["stays", "stays", "thins or decomposes"]}}, "log10_of_the_precursor's_uptake_on_oxidised Ru_over_that_on_HfO₂": {"without the inhibitor": {"r²SCAN+rVV10": [0.0, 0.0, 0.0], "rev-vdW-DF2": [0.0, 0.0, 0.2], "optB88-vdW": [0.0, 0.0, 0.0], "spread": [0.0, 0.0, 0.2]}}, "at_250_C": {"the inhibitor": "By r²SCAN+rVV10, on oxidised Ru the inhibitor doesn't stay by the paths that were found, and on HfO₂ it thins or decomposes. On oxidised Ru the inhibitor would react in about 10^2.1 s, so a longer dose or a slightly lower barrier would leave some of it. On HfO₂ heat removes a better-held molecule of the layer in very roughly 10^-1 s (C₅H₁₃O₃Si* + H* → C₅H₁₄O₃Si, +2.2 eV), which may only thin it, as it's crowded. What that leaves can differ from the calculated gap. On HfO₂ H₂O removes a better-held molecule of the layer in about 10^0 s (C₅H₁₃O₃Si* + H₂O → C₅H₁₄O₃Si + OH*, +0.9 eV), which may only thin it, as it's crowded. What that leaves can differ from the calculated gap. By optB88-vdW, on oxidised Ru it stays in another form. By ωB97M-V, on HfO₂ it stays.", "without the inhibitor": "By r²SCAN+rVV10, on oxidised Ru the precursor binds by 3.8 eV and stays, and is assumed to be taken up at every collision, which is an upper limit, as any barrier on its way in is left out. On oxidised Ru the face has to rearrange to reach its bound state. On HfO₂ the precursor is taken up by reacting (O–H* + Hf(NMe₂)₄ → O–Hf(NMe₂)₃* + HNMe₂), at about 10^4 s⁻¹. Its calculated uptake is within tenfold on the two by all 3 methods. It's over 1 s⁻¹ on both by all 3 methods."}}}